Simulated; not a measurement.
{"formula": "Dy3AgGeS7", "space_group": "P6_3", "property": "point defect", "of": {"defect": "Al on Ge's site"}, "method": {"name": "HSE06 supercell at one k-point, with the atoms held where r²SCAN left them after a search in PBEsol, and corrected for its size", "program": "VASP 6.6.1, with our DFT code for the band gap and the permittivities, and pydefect 0.10.1 for the correction"}, "notes": ["Charges from +3 to −1 were calculated, in a supercell of 48 atoms whose images lie 10.0 Å apart. There, at one mean-value k-point, away from Γ, VASP relaxed 15 defect structures with PBEsol, and then, with r²SCAN, the best at each charge that the defect held. A relaxation stops, often at its first step in the second functional, once it is predicted to gain under 4 meV more in the first or 8 meV in the second, and that gain is counted. One that runs out of steps may have up to 50 meV left. The size correction (after Kumagai and Oba) uses a static permittivity of 15.8 to 16.3 by axis.", "Only the nearest neighbours are listed, so longer bonds may be left out.", "The remaining notes are on the crystal's structure and ground state.", "Dy is calculated as trivalent, with its 4f electrons held in the core, so their moment and levels are left out. Its PAW file is pslibrary's, regenerated with an added f projector that was set by agreement with VASP.", "r²SCAN puts Cu's and Ag's filled d levels too high, so such a compound's gap is typically 0.6 to 1.1 eV too narrow, and can close."], "caution": "Some of these results are doubtful; see the notes after them.", "values": {"host_band_gap_eV": 2.92, "stable_charges": [0, -1], "transition_levels": [{"charges": "0/-1", "above_valence_band_eV": null, "below_conduction_band_eV": null}]}, "structure": {"cell": {"a": 9.981, "c": 5.774}, "sites": [["Ag", "2a", 0, 0, 0], ["Dy", "6c", 0.1332, 0.361, 0.3978], ["Ge", "2b", "1/3", "2/3", 0.813], ["S", "2b", "1/3", "2/3", 0.1919], ["S", "6c", 0.107, 0.275, 0.9366], ["S", "6c", 0.1016, 0.5807, 0.6514]], "relaxed_in": "r²SCAN", "starting_structure": "a guess, made by putting other elements into another crystal's structure, and relaxing or resizing it with learned potentials"}, "ground_state": {"method": "r²SCAN", "program": "our DFT code", "energy_above_hull_meV_per_atom": 10, "magnetic_order_without_4f_moments": "none"}, "notes_on_the_results": {"notes": ["VASP then ran HSE06 on three of the defect's structures and on the perfect cell, with the atoms held. Those are the states that were stable in r²SCAN or might become so, and the hybrid hasn't tested any other charge. The valence-band top is the perfect cell's highest level, moved by r²SCAN's step from its k-point to the true top, and the gap of 2.9 eV is HSE06's by our DFT code. The 4f electrons of Dy are held in the core, so any band edge, level or trapping that they would bring is left out.", "A carrier is widely spread in the hybrid. In so small a cell its exchange with itself and the size correction then make its level too deep, so that isn't settled. In our tests such acceptors came out 0.15 to 0.35 eV deeper than measured.", "As the Fermi level rises through the gap, the defect's charge goes from 0 to −1. (0/−1) isn't settled, and came out 0.14 eV above the valence-band top and 2.78 eV below the conduction-band bottom. No positive state was found to be stable in the gap (though the crossing (+1/0) lies only 0.22 eV inside the valence band).", "Counting from the valence-band top, the study from r²SCAN's energies, in the same gap, has (0/−1) shallow, about 0.042 eV from the valence-band top by a hydrogen-like model.", "At a charge of −1, it has 4 S at 2.20 to 2.25 Å, where Ge had 4 S at 2.19 to 2.23 Å. At a charge of 0, with one unpaired electron, it has 4 S at 2.19 to 2.26 Å, where Ge had 4 S at 2.19 to 2.23 Å.", "At a charge of 0 a carrier has a wide orbital, which in so small a cell gains up to 0.13 eV too much by exchange with itself, so it may be bound that much less.", "HSE06 often makes so wide a gap too narrow, by a few tenths of an eV or, in the widest, by over 2 eV, so levels may lie further from one edge or both than is given, and one just inside the true gap may be missed."], "on_the_method": {"known_error": "Only two deep acceptors' levels were checked, which were 0.06 and 0.13 eV deeper than measured."}}, "run_times": {"this_property": ["Our DFT code, r²SCAN single point (24 atoms, 36 k-points): 14 s on 4 vCPUs (AMD EPYC).", "Our DFT code, HSE06 single point with band energies (24 atoms, 36 k-points, bands at 4 k-points): 11 min on 16 vCPUs (Intel Xeon).", "Our DFT code, r²SCAN single point with band energies (24 atoms, 45 k-points, bands at 4 k-points): 22 s on 4 vCPUs (AMD EPYC).", "Our DFT code, r²SCAN DFPT Γ-point phonons, permittivity and Born charges with their ground state (24 atoms, 45 k-points, 288-point k-mesh for the field's response in a reduced basis): 26 min on 16 vCPUs (Intel Xeon).", "pydefect, finite-size charge corrections, 21 runs: 2 to 3 s each on 4 vCPUs (AMD EPYC), summing to 49 s.", "Its runs, timed or not, include those on the perfect crystal, and the semilocal search for the defect's structures."]}}